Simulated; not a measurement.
{"formula": "Ba2Cu2AmNbO8", "space_group": "P4/mmm", "property": "relaxed structure and formation energy", "method": {"name": "r²SCAN+U (U = 3 eV on Cu)", "program": "dft", "known_error": "On oxides, oxysalts and halides of mono- and divalent Cu in our tests, each left out of the fit of its elements' energies, it missed measured formation enthalpies by 0.02 eV per atom on average."}, "notes": ["DFT took every step of the relaxation. No distortion of lower symmetry was looked for, except any that an order of spins or orbitals brings, so the crystal may be unstable against one.", "The values with spin–orbit coupling rest on a further run, with no atom moved and the spins started along c. All the others leave it out. With Pa to Cm we haven't tested the coupling's effect on the formation energy against measurement, and it can differ much between functionals and between programs.", "The hull is built from a list of measured and predicted phases of these elements, in the same method. Most of those were relaxed by a learned potential and then loosely by DFT, which in a few left the potential's cell as it was.", "The energies of the metals with a U, and of O₂, F₂ and Cl₂, each have a shift that is fitted to measured formation enthalpies.", "The density takes Am's mass number as 243.", "A label such as O1 counts that element's sites, in the structure's order.", "Our list of phases has no other structure of this formula, so none was compared.", "Nearly all the compounds of Am from which the hull is built are copies of like elements' compounds, so a missing competing phase is likelier than usual.", "A partly filled 5f shell has several states in r²SCAN, and a calculation can end in one that is up to 0.1 eV per atom above the lowest, with another gap and another ranking of the magnetic orders. In our tests against measurement, r²SCAN bound trivalent americium too weakly, by about 0.8 eV for each Am atom, and tetravalent by 0.4. So it can make americium divalent where it really isn't.", "The moments on americium are the spins alone, without the orbital moment. In trivalent americium, the usual kind, the orbital moment cancels the spin, so americium may really have no moment.", "Americium has no stable isotope, so this crystal is radioactive.", "Its gap is called direct or indirect in the zone of the magnetic cell, which is twice as large as the crystal's primitive cell and folds its bands. r²SCAN puts the filled 5f levels of americium too high and the empty ones too low, so the real gap may be much wider than r²SCAN's, as it was by 1.5 to 2 eV in our tests of three dioxides.", "With spin–orbit coupling a gap in r²SCAN+U is usually too narrow, so it needn't be nearer the real one than the gap without.", "r²SCAN+U can choose the wrong magnetic order, or give one to a crystal that really has none."], "caution": "Some of these results are doubtful; see the notes after them.", "values": {"formation_energy_eV_per_atom": -2.595, "energy_above_hull_meV_per_atom": 23, "band_gap_eV": 0.12, "gap_is_direct": false, "least_direct_gap_eV": 0.18, "density_g_per_cm3": 7.68, "volume_Å3_per_atom": 13.38, "magnetic_order": "antiferromagnetic", "kind_of_order_is_decided_in_this_method": true, "net_moment_μB_per_formula_unit": 0.0, "formation_energy_with_spin_orbit_eV_per_atom": -2.608, "band_gap_with_spin_orbit_eV": 0.0, "dimensions_of_bonding": 3, "is_polar": false, "nearest_neighbours_Å": {"Nb–O": 1.96, "Cu–O": 1.99, "Am–O": 2.47, "Ba–O": 2.83}, "neighbours": {"Ba": "12 O (4 at 2.83, 4 at 2.92 and 4 at 3.07 Å) [BaO₁₂ cuboctahedron]", "Cu": "5 O (4 at 1.99 and 1 at 2.35 Å) [CuO₅ square pyramid]", "Am": "8 O at 2.47 Å [AmO₈ cube]", "Nb": "6 O (2 at 1.96 and 4 at 1.98 Å) [NbO₆ octahedron]", "O1": "2 Nb at 1.98 Å (180° apart) and 4 Ba at 3.07 Å", "O2": "1 Nb at 1.96 Å, 1 Cu at 2.35 Å (Nb–O–Cu 180°) and 4 Ba at 2.83 Å", "O3": "2 Cu at 1.99 Å (170° apart), 2 Am at 2.47 Å and 2 Ba at 2.92 Å"}, "shortest_distances_of_other_pairs_Å": {"Cu–Am": 3.25, "Cu–Cu": 3.29, "Ba–Cu": 3.43, "Ba–Am": 3.62, "Ba–Nb": 3.65, "Ba–Ba": 3.96, "Am–Am": 3.96, "Nb–Nb": 3.96}, "lowest_mixture_of_other_formulas": [{"formula": "Ba3CuNb2O9", "space_group": "C2/m", "share_of_atoms": 0.536, "formation_energy_eV_per_atom": -2.969, "structure_is_from": "our own calculations"}, {"formula": "BaAmO3", "space_group": "R-3c", "share_of_atoms": 0.179, "formation_energy_eV_per_atom": -3.169, "structure_is_by_analogy": true}, {"formula": "AmO2", "space_group": "Fm-3m", "share_of_atoms": 0.107, "formation_energy_eV_per_atom": -3.191}, {"formula": "Cu2O", "space_group": "Pn-3m", "share_of_atoms": 0.107, "formation_energy_eV_per_atom": -0.575, "structure_is_from": "the Materials Project"}, {"formula": "CuO", "space_group": "C2/c", "share_of_atoms": 0.071, "formation_energy_eV_per_atom": -0.813, "structure_is_from": "the Materials Project"}], "energy_above_that_mixture_meV_per_atom": 23}, "structure": {"cell": {"a": 3.963, "c": 11.927}, "sites": [["Ba", "2g", 0, 0, 0.3037], ["Cu", "2h", 0.5, 0.5, 0.1381], ["Am", "1a", 0, 0, 0], ["Nb", "1d", 0.5, 0.5, 0.5], ["O", "2e", 0, 0.5, 0.5], ["O", "2h", 0.5, 0.5, 0.3356], ["O", "4i", 0, 0.5, 0.1233]], "relaxed_in": "r²SCAN+U (U = 3 eV on Cu)", "before_relaxation": {"source": "a guess, made by putting other elements into another crystal's structure, with its cell estimated from like compounds, by learned potentials and a fit to DFT's volumes", "space_group": "P4/mmm", "cell": {"a": 3.943, "c": 12.056}, "sites": [["Ba", "2g", 0, 0, 0.3041], ["Cu", "2h", 0.5, 0.5, 0.1391], ["Am", "1a", 0, 0, 0], ["Nb", "1d", 0.5, 0.5, 0.5], ["O", "2e", 0, 0.5, 0.5], ["O", "2h", 0.5, 0.5, 0.3361], ["O", "4i", 0, 0.5, 0.1246]]}}, "notes_on_the_results": {"notes": ["Through its 12 O, Ba shares faces with 5 Ba, 4 Cu, 1 Am and 4 Nb, and corners with 8 Ba and 4 Am. Through its 5 O, Cu shares faces with 4 Ba, edges with 4 Am, and corners with 4 Cu (Cu–O–Cu 170°) and 1 Nb. Through its 8 O, Am shares faces with 2 Ba, edges with 8 Cu and 4 Am, and corners with 8 Ba. Through its 6 O, Nb shares faces with 8 Ba, and corners with 2 Cu and 4 Nb (Nb–O–Nb 180°).", "The formation energy is relative to bcc Ba, Cu's fitted energy, distorted double hcp Am (antiferromagnetic in r²SCAN, unlike the real metal), bcc Nb and O₂'s fitted energy.", "The relaxed crystal is itself among the listed phases, one built by analogy with a form of Ba₂NdCu₂NbO₈.", "Occupations of the d shells' natural orbitals, out of 1 for each spin, with U = 3 eV on Cu: Cu, majority 1.00 × 3, 0.98, 0.97 and minority 1.00 × 3, 0.97, 0.46.", "The electrons with a U may settle in several states, and this is the lowest that a search found in this cell.", "With spin–orbit coupling it has no gap, as the valence and conduction bands overlap by at least 0.06 eV."]}, "run_times": {"relaxation_and_ground_state": ["r²SCAN+U single point, 8 runs (spin-polarised): from 22 s (28 atoms, 18 k-points, light settings) to 78 s (14 atoms, 144 k-points, light settings) on 4 vCPUs, summing to 6.7 min.", "r²SCAN+U single point, 10 runs (spin-polarised): from 13 s (28 atoms, 72 k-points, light settings) to 82 s (28 atoms, 100 k-points) on 16 vCPUs, summing to 6.4 min.", "r²SCAN+U search for the lowest filling of the orbitals, 2 runs (spin-polarised, light settings): 29 s (28 atoms, 8 k-points) and 3.5 min (14 atoms, 16 k-points) on 4 vCPUs (Intel Xeon).", "r²SCAN+U relaxation, 2 runs (spin-polarised): 68 s (14 atoms, 196 k-points, 10 steps) and 7.3 min (28 atoms, 100 k-points, 6 steps) on 16 vCPUs.", "r²SCAN+U single point with band energies, 3 runs (28 atoms, spin-polarised): from 60 s (48 k-points, bands at 10 k-points) to 1.8 min (100 k-points, bands at 30 k-points) on 16 vCPUs, summing to 4.2 min.", "r²SCAN+U+SOC single point with band energies (28 atoms, 48 k-points, bands at 10 k-points): 9.1 min on 16 vCPUs (Intel Xeon).", "Together these used 8.2 vCPU-hours."]}}